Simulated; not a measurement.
{"formula": "KAg2ScCl6", "space_group": "R3", "property": "band gap", "method": {"name": "HSE06, without phonons or spin–orbit coupling, but for the values that name the coupling", "program": "dft"}, "notes": ["HSE06's band edges were sought on its k-mesh, at points where the ground state's bands lie at or near their edges, and where its own levels pointed to a narrower gap. So a place that symmetry doesn't fix is usually taken from those bands, and is only rough.", "Coordinates of k are in the reciprocal axes of the conventional cell."], "structure": {"cell": {"a": 6.856, "c": 18.675}, "sites": [["K", "3a", 0, 0, 0], ["Ag", "3a", 0, 0, 0.189], ["Ag", "3a", 0, 0, 0.7115], ["Sc", "3a", 0, 0, 0.517], ["Cl", "9b", 0.0008, 0.3064, 0.4433], ["Cl", "9b", 0.0738, 0.714, 0.2662]], "relaxed_in": "r²SCAN+rVV10", "starting_structure": "a calculated one from the Alexandria database"}, "values": {"band_gap_eV": 4.1, "gap_type": "indirect", "valence_top_at": "zone-boundary point k = (0, 0.5, 1)", "conduction_bottom_at": "Γ", "least_direct_gap_eV": 4.15, "least_direct_gap_at": "near k = (0, 0, 0.31)", "band_gap_with_spin_orbit_eV": 4.08}, "ground_state": {"method": "r²SCAN+rVV10", "program": "dft", "energy_above_hull_meV_per_atom": 40, "band_gap_eV": 2.84, "magnetic_order": "none"}, "notes_on_the_results": {"notes": ["The gap with spin–orbit coupling is HSE06's, less the 0.02 eV that the coupling takes from the gap in r²SCAN on this structure."], "on_the_method": {"known_error": "In our tests on ten ionic halides to which it gave 4 to 6 eV, HSE06 was 1.1 to 2.6 eV narrower than the measured band gap."}}, "run_times": {"this_property": ["HSE06 single point with band energies (10 atoms, 50 k-points, bands at 3 k-points): 57 s on 16 vCPUs (Intel Xeon).", "r²SCAN single point, 2 runs (10 atoms): 13 s (50 k-points) and 25 s (196 k-points) on 4 vCPUs (Intel Xeon).", "r²SCAN single point with band energies, 2 runs (10 atoms, 50 k-points): 20 s (bands at 21 k-points) and 21 s (bands at 42 k-points) on 4 vCPUs (Intel Xeon).", "r²SCAN+SOC single point with band energies (10 atoms, 50 k-points, with a search for the band edges over many further k-points): 52 s on 16 vCPUs (Intel Xeon).", "Together these used 34 vCPU-minutes.", "Of these, the runs added for a study of the band edges with spin–orbit coupling (methods run: r²SCAN, r²SCAN+SOC) used 19 vCPU-minutes.", "A calculation may also rest on runs that weren't added for it."]}}